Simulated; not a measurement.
{"formula": "Ba2CuZnFe2F14", "space_group": "C2/c", "property": "magnetic ground state among collinear orders", "method": {"name": "r²SCAN+U (U = 2.5 eV on Fe)", "program": "dft", "known_error": "On oxides and halides with a U in our tests, it told rightly whether a magnet has a net moment or is an antiferromagnet in 158 of 184, missed measured ordered moments by 0.3 μB on average, and gave an order to 10 of 11 that really have none. Its competing phases and elements may have used any of our builds. Put on one zero, their energies agreed within 0.13 meV per atom in nine of ten, but about one magnetic run in fifty ended in another state."}, "notes": ["The moments are spins alone, and a site's is that within a sphere whose radius is about 0.4 of its atom's shortest bond.", "A label such as F1 counts that element's sites, in the structure's order."], "caution": "Some of these results are doubtful; see the notes after them.", "structure": {"cell": {"a": 13.99, "b": 5.195, "c": 14.488, "beta": 91.27}, "sites": [["Ba", "8f", 0.1868, 0.4293, 0.12], ["Cu", "4a", 0, 0, 0], ["Zn", "4e", 0, 0.9434, 0.25], ["Fe", "8f", 0.1178, 0.4835, 0.3728], ["F", "8f", 0.0055, 0.3851, 0.6635], ["F", "8f", 0.0498, 0.0682, 0.121], ["F", "8f", 0.0758, 0.3076, 0.4842], ["F", "8f", 0.1099, 0.1899, 0.2896], ["F", "8f", 0.1364, 0.2148, 0.953], ["F", "8f", 0.1714, 0.3092, 0.7752], ["F", "8f", 0.2534, 0.0975, 0.5899]], "relaxed_in": "r²SCAN+U (U = 2.5 eV on Fe)", "starting_structure": "a calculated one from the Materials Project"}, "values": {"magnetic_order": "ferrimagnetic", "kind_of_order_is_decided_in_this_method": false, "net_moment_μB_per_formula_unit": 9.0, "magnetisation_T": 0.4, "site_moments_μB": {"Cu": -0.76, "Fe": 4.06, "F1": 0.09, "F2": -0.05, "F3": 0.03, "F4": 0.08, "F5": 0.09, "F6": 0.09, "F7": 0.1}, "list_of_orders": [{"order": "spins opposed in all of the Cu–Fe pairs at 3.54 Å, none of the Fe–Fe pairs at 4.79 Å and none of the Cu–Fe pairs at 5.62 Å", "energy_meV_per_magnetic_atom": -12.6}, {"order": "the ground state's order (spins opposed in all of the Cu–Fe pairs at 3.54 Å, none of the Fe–Fe pairs at 4.79 Å and all of the Cu–Fe pairs at 5.62 Å)", "energy_meV_per_magnetic_atom": -12.4}, {"order": "spins opposed in all of the Cu–Fe pairs at 3.54 Å, all of the Fe–Fe pairs at 4.79 Å and none of the Cu–Fe pairs at 5.62 Å", "energy_meV_per_magnetic_atom": -11.9}, {"order": "parallel spins", "energy_meV_per_magnetic_atom": 0}]}, "ground_state": {"method": "r²SCAN+U", "program": "dft", "energy_above_hull_meV_per_atom": 19}, "notes_on_the_results": {"notes": ["By their coarse meshes of k-points, the list's energies can be several meV off.", "The magnetic order is undecided, since the lowest states are too close to rank with confidence. One of them has opposed spins and no net moment, and the values are for another. Spins are opposed in all of the Cu–Fe pairs at 3.54 Å and in all at 3.67 Å.", "No state is clearly lower than this one, of those found from 22 collinear starts. The list's distances and energies, per Cu or Fe atom, are from rougher runs with fewer k-points, on the structure relaxed from parallel spins. With the two compared states relaxed and with the full k-points, this state lies 13.0 meV per Cu or Fe atom below parallel spins. The list leaves out further states, from −11.7 up.", "The crystal has moments on Cu, which has no U, and in our tests on such compounds the gap in r²SCAN+U was typically a third of HSE06's."]}}